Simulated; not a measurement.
{"material": "amorphous SiO₂/largely crystalline HfO₂ with an oxide layer of 75% P and 25% Zr", "family": "dipole layers between amorphous silica and largely crystalline hafnia", "design": {"dopant": "Zr", "codopant": "P", "share": 75}, "added_cations_1e14_per_cm2": {"P": 5.44, "Zr": 1.81}, "method": "Learned potentials made this structure. NEP89 quenched the two films, and PET-MAD relaxed them, and then, with every mass set to 25 u, melted the middle of the stack at 5000 K, held it at 3200 K for 4.5 ps, cooled it to 1400 K in 9 ps and then to 100 K, and relaxed it. r²SCAN at 500 eV (PAW, Γ point, dipole correction) then relaxed it for up to 12 steps, towards 0.12 eV/Å. Atoms tagged 0 stayed where the potentials put them, and those tagged 2 moved as one body. The undoped stacks' and crystalline oxides' values were calculated beforehand in the DFT code, with the same PAW files. A threshold shift is the vacuum step of a blank, which is the same stack with a layer of HfO₂, less this stack's. In trials with P alone, no chain of bonds joined the silica to the hafnia in 3 of 16 cells. The shift of such a cell is that of two separate faces with the oxide between them, and not of a bonded gate stack.", "check_against_measurements": "This method missed its check: for six elements, differences between mean shifts were 0.32 V off, where 0.25 was allowed and predicting no change gives 0.44. That supports a large change's direction, and not its size. The other quantities are unchecked. No measured shift was compared for P. No measured shift was compared for Zr.", "limits": "There is no silicon channel, gate metal or fixed charge, and the layer was put at the interface by hand. The potentials have no explicit long-range electrostatics. PET-MAD's energies favour large dipoles more than r²SCAN's do, so it probably exaggerates differences between layers. The slab's free faces can set its gap. The melt's height is fixed by an assumed volume for each oxide, which the added thickness mostly repeats.", "note": "This is one small glass. Its step scatters from glass to glass by 0.6 to 1.2 V, depending on the layer, so only the mean of many is a prediction. A state's shares are as the DFT code divides it among the atoms, and another division would give other shares.", "zero_of_the_shifts": "The blank only adds HfO₂ to HfO₂, which should shift nothing, yet its vacuum step lies 0.26 ± 0.05 V from that of the stack with no layer, for an unknown cause. So the zero of these shifts is unsure by about that much, and those from the blank were mostly more negative than the measured ones.", "threshold_shift_of_all_cells_V": {"mean": -0.471, "standard_error": 0.108, "cells": 128, "mean_from_the_stack_with_no_layer": -0.206}, "r2SCAN": {"vacuum_step_hafnia_less_silica_eV": -3.292, "slab_gap_eV": 2.872, "highest_filled_state_shares": {"O": 0.93, "Si": 0.01, "Hf": 0.01, "P": 0.04, "Zr": 0.0}, "lowest_empty_state_shares": {"O": 0.39, "Si": 0.0, "Hf": 0.61, "P": 0.0, "Zr": 0.0}, "threshold_shift_V": 1.772, "largest_force_left_eV_per_angstrom": 0.12, "dopants": {"P": {"effective_coordination_number": 3.9, "oxygen_bond_angstrom": 1.535, "share_of_its_oxygens_on_Si": 0.0, "share_of_its_oxygens_on_Hf": 0.7}, "Zr": {"effective_coordination_number": 4.66, "oxygen_bond_angstrom": 2.033, "share_of_its_oxygens_on_Si": 0.0, "share_of_its_oxygens_on_Hf": 0.5}}, "Si_O_Si_bridges": 47, "oxygens_on_one_Si": 2, "O_O_bonds": 0}, "structure_from_the_learned_potentials": {"cell_angstrom": [10.5, 10.5, 30.0], "elements": "O Si O Si O O O Si O O Si Si O O Si Si O Si O Si O O O O O O Si O O Si Si O Si O O O O O O O O O Si O Si Si Si Si O O O O O O O O Si Si O O O O Si Si O O Si O O O O Si O O Hf O Hf O O O O O O O Hf Hf O Hf O O O O O O O O O O O Hf O Hf O O O Hf Hf O Hf O Hf O O O O Hf O O O O O Hf Hf Hf O Hf O Hf O O O O O Hf Hf O Hf Hf Hf O Hf O Hf O O O O O P O O O O O O O O O P O Zr Zr P O O O P O P P O", "tags": "100110101110011100010110001110011100100000011001011110001000101100111110121121111111111222122111222222212111222122212121222111112221211222211122111111111111111111111111111", "positions_angstrom": [[7.372, 10.021, 10.564], [8.084, 5.656, 6.512], [2.458, 1.23, 7.708], [0.91, 1.787, 11.692], [4.074, 6.108, 9.824], [4.621, 7.228, 5.417], [2.646, 3.162, 9.707], [8.967, 0.831, 7.096], [4.025, 7.288, 12.137], [5.763, 8.057, 10.272], [3.184, 3.432, 11.227], [7.81, 8.662, 6.714], [7.625, 8.585, 8.347], [8.474, 6.772, 10.624], [3.137, 6.378, 11.132], [6.583, 9.165, 9.445], [8.011, 5.58, 8.14], [2.859, 3.557, 5.679], [8.404, 7.239, 6.185], [8.102, 6.399, 12.193], [5.014, 1.647, 7.155], [8.628, 7.383, 13.32], [10.281, 2.937, 11.678], [6.356, 9.006, 6.082], [0.539, 3.223, 7.877], [4.599, 8.04, 7.88], [6.081, 2.37, 11.198], [9.222, 4.377, 9.948], [6.47, 6.407, 12.24], [5.016, 5.669, 5.831], [3.93, 6.607, 8.307], [0.19, 8.931, 13.423], [1.234, 7.39, 9.137], [2.792, 4.924, 11.718], [9.648, 1.973, 6.148], [4.716, 5.544, 7.409], [1.051, 1.018, 10.235], [10.43, 6.488, 8.864], [6.643, 5.344, 5.747], [5.637, 10.237, 8.67], [2.336, 6.854, 8.065], [2.965, 3.714, 7.291], [6.07, 1.26, 8.302], [7.55, 2.969, 11.451], [5.568, 7.695, 11.851], [10.417, 3.417, 6.358], [4.815, 8.59, 6.351], [9.95, 10.005, 12.514], [9.85, 0.458, 8.391], [0.364, 0.794, 12.806], [8.393, 10.342, 12.922], [2.338, 2.391, 12.123], [1.798, 7.141, 10.645], [3.967, 4.629, 5.084], [7.546, 1.38, 7.655], [0.984, 8.976, 8.956], [6.985, 10.236, 12.134], [3.644, 0.997, 6.566], [3.87, 9.921, 6.136], [9.304, 4.615, 6.127], [4.772, 3.269, 11.516], [1.226, 3.705, 5.376], [9.022, 5.866, 9.381], [8.951, 3.762, 11.407], [8.76, 9.914, 6.309], [3.258, 1.998, 5.32], [0.201, 10.265, 9.594], [9.963, 9.657, 10.912], [5.956, 2.162, 9.603], [8.741, 4.941, 12.493], [3.606, 8.015, 15.279], [2.073, 2.758, 8.243], [8.297, 1.649, 17.954], [3.162, 9.047, 23.094], [3.989, 0.924, 17.071], [10.181, 8.682, 16.321], [1.41, 7.933, 23.38], [1.276, 5.509, 20.894], [1.726, 0.288, 20.751], [2.974, 2.645, 16.934], [2.177, 8.583, 18.742], [9.938, 9.225, 19.199], [6.696, 3.306, 19.103], [7.115, 5.982, 19.832], [3.301, 1.6, 20.629], [2.935, 4.609, 21.106], [4.833, 2.96, 21.326], [10.161, 0.02, 24.482], [8.409, 4.118, 24.908], [4.908, 4.117, 24.916], [4.716, 8.104, 21.093], [8.412, 1.312, 24.857], [1.413, 9.372, 24.906], [4.502, 0.062, 21.164], [8.368, 10.038, 21.53], [1.835, 2.88, 21.324], [10.16, 9.048, 23.093], [8.409, 9.37, 24.908], [4.91, 6.56, 24.859], [3.162, 5.267, 24.484], [10.157, 1.27, 22.898], [3.162, 0.017, 24.485], [1.407, 6.562, 24.851], [8.447, 4.109, 21.303], [1.406, 1.313, 24.855], [9.809, 5.59, 20.992], [10.28, 10.053, 21.06], [9.822, 6.123, 18.958], [6.661, 0.018, 24.485], [3.163, 3.798, 23.094], [8.409, 2.682, 23.382], [1.256, 8.393, 21.344], [6.656, 3.799, 23.095], [3.162, 1.271, 22.902], [4.911, 9.369, 24.912], [10.233, 4.947, 17.251], [6.655, 6.521, 22.903], [3.523, 0.478, 18.88], [6.658, 9.049, 23.092], [10.073, 3.288, 18.464], [10.16, 6.52, 22.898], [8.409, 7.933, 23.382], [6.659, 5.267, 24.486], [2.89, 9.13, 20.468], [4.695, 5.453, 20.51], [10.143, 7.534, 14.609], [8.933, 6.188, 15.75], [8.574, 7.746, 19.172], [1.413, 4.12, 24.908], [3.162, 6.521, 22.901], [4.914, 1.312, 24.861], [5.887, 1.63, 17.435], [8.412, 6.559, 24.852], [5.48, 7.07, 19.513], [6.502, 4.333, 20.796], [10.161, 3.796, 23.093], [4.91, 7.931, 23.383], [1.412, 2.682, 23.381], [10.161, 5.268, 24.481], [0.199, 0.981, 17.721], [6.444, 10.01, 21.06], [3.284, 3.364, 19.314], [4.909, 2.681, 23.385], [6.659, 1.273, 22.901], [2.474, 10.11, 16.242], [6.044, 1.056, 12.15], [3.05, 9.956, 13.709], [6.693, 0.963, 19.726], [6.862, 1.902, 18.558], [6.336, 5.873, 15.729], [2.93, 5.225, 15.104], [8.067, 4.661, 17.254], [9.755, 1.357, 20.032], [4.757, 10.229, 15.633], [7.474, 7.156, 17.503], [0.895, 6.07, 13.801], [4.587, 7.325, 17.813], [6.784, 8.7, 19.574], [1.415, 5.392, 15.067], [4.196, 4.743, 17.46], [4.374, 6.361, 16.134], [0.875, 9.511, 17.539], [9.78, 1.815, 18.599], [8.856, 7.408, 21.133], [0.966, 6.43, 16.186], [6.076, 8.998, 12.673], [3.472, 9.544, 15.036], [1.725, 4.658, 17.936], [7.633, 5.947, 16.55], [3.011, 3.879, 17.859], [0.593, 4.156, 15.495]]}, "structure_after_r2SCAN": {"cell_angstrom": [10.5, 10.5, 30.0], "elements": "O Si O Si O O O Si O O Si Si O O Si Si O Si O Si O O O O O O Si O O Si Si O Si O O O O O O O O O Si O Si Si Si Si O O O O O O O O Si Si O O O O Si Si O O Si O O O O Si O O Hf O Hf O O O O O O O Hf Hf O Hf O O O O O O O O O O O Hf O Hf O O O Hf Hf O Hf O Hf O O O O Hf O O O O O Hf Hf Hf O Hf O Hf O O O O O Hf Hf O Hf Hf Hf O Hf O Hf O O O O O P O O O O O O O O O P O Zr Zr P O O O P O P P O", "tags": "100110101110011100010110001110011100100000011001011110001000101100111110121121111111111222122111222222212111222122212121222111112221211222211122111111111111111111111111111", "positions_angstrom": [[7.361, 9.984, 10.57], [8.084, 5.656, 6.512], [2.458, 1.23, 7.708], [0.866, 1.696, 11.718], [4.06, 6.073, 9.815], [4.621, 7.228, 5.417], [2.619, 3.128, 9.724], [8.967, 0.831, 7.096], [4.011, 7.241, 12.114], [5.756, 8.027, 10.243], [3.134, 3.384, 11.245], [7.81, 8.662, 6.714], [7.625, 8.585, 8.347], [8.475, 6.717, 10.638], [3.117, 6.337, 11.113], [6.57, 9.152, 9.43], [8.011, 5.58, 8.14], [2.859, 3.557, 5.679], [8.404, 7.239, 6.185], [8.038, 6.295, 12.166], [5.014, 1.647, 7.155], [8.498, 7.241, 13.364], [10.171, 2.775, 11.685], [6.356, 9.006, 6.082], [0.539, 3.223, 7.877], [4.599, 8.04, 7.88], [6.032, 2.312, 11.21], [9.237, 4.341, 9.948], [6.413, 6.312, 12.172], [5.016, 5.669, 5.831], [3.93, 6.607, 8.307], [0.086, 8.76, 13.424], [1.234, 7.388, 9.13], [2.774, 4.889, 11.718], [9.648, 1.973, 6.148], [4.716, 5.544, 7.409], [1.051, 0.955, 10.264], [10.43, 6.488, 8.864], [6.643, 5.344, 5.747], [5.637, 10.237, 8.67], [2.336, 6.854, 8.065], [2.965, 3.714, 7.291], [6.07, 1.26, 8.302], [7.491, 2.941, 11.434], [5.546, 7.636, 11.804], [10.417, 3.417, 6.358], [4.815, 8.59, 6.351], [9.929, 9.904, 12.518], [9.85, 0.458, 8.391], [0.382, 0.664, 12.838], [8.378, 10.259, 12.934], [2.258, 2.375, 12.159], [1.783, 7.114, 10.642], [3.967, 4.629, 5.084], [7.546, 1.38, 7.655], [0.984, 8.976, 8.956], [6.971, 10.173, 12.135], [3.644, 0.997, 6.566], [3.87, 9.921, 6.136], [9.304, 4.615, 6.127], [4.711, 3.176, 11.566], [1.226, 3.705, 5.376], [9.034, 5.835, 9.376], [8.91, 3.69, 11.381], [8.76, 9.914, 6.309], [3.258, 1.998, 5.32], [0.179, 10.24, 9.592], [9.942, 9.61, 10.91], [5.91, 2.134, 9.617], [8.718, 4.861, 12.484], [3.747, 7.592, 15.143], [2.073, 2.758, 8.243], [8.284, 1.118, 17.819], [3.074, 8.479, 22.962], [3.943, 0.485, 16.878], [10.096, 8.269, 16.287], [1.322, 7.365, 23.248], [1.188, 4.955, 20.808], [1.664, -0.273, 20.621], [2.943, 2.205, 16.765], [2.156, 8.041, 18.673], [9.901, 8.711, 19.089], [6.673, 2.754, 18.959], [7.038, 5.414, 19.692], [3.216, 1.054, 20.441], [2.853, 4.056, 20.972], [4.745, 2.412, 21.198], [10.073, -0.548, 24.351], [8.321, 3.55, 24.777], [4.82, 3.549, 24.784], [4.664, 7.559, 21.005], [8.324, 0.744, 24.726], [1.324, 8.804, 24.774], [4.428, -0.466, 20.989], [8.29, 9.509, 21.417], [1.764, 2.327, 21.19], [10.072, 8.48, 22.961], [8.321, 8.802, 24.777], [4.822, 5.992, 24.727], [3.074, 4.699, 24.353], [10.069, 0.702, 22.766], [3.074, -0.551, 24.353], [1.319, 5.993, 24.72], [8.349, 3.577, 21.2], [1.318, 0.745, 24.723], [9.722, 5.048, 20.835], [10.204, 9.525, 20.935], [9.772, 5.613, 18.836], [6.572, -0.55, 24.353], [3.075, 3.23, 22.962], [8.32, 2.114, 23.251], [1.165, 7.832, 21.235], [6.568, 3.23, 22.963], [3.074, 0.703, 22.771], [4.823, 8.8, 24.78], [10.225, 4.472, 17.098], [6.567, 5.953, 22.771], [3.428, 0.03, 18.674], [6.57, 8.481, 22.961], [10.044, 2.797, 18.339], [10.072, 5.952, 22.766], [8.321, 7.365, 23.25], [6.571, 4.698, 24.355], [2.819, 8.556, 20.405], [4.618, 4.918, 20.41], [10.091, 7.26, 14.506], [8.966, 5.744, 15.608], [8.531, 7.237, 19.023], [1.325, 3.551, 24.776], [3.073, 5.953, 22.769], [4.826, 0.743, 24.729], [5.861, 1.084, 17.294], [8.324, 5.991, 24.721], [5.416, 6.516, 19.403], [6.418, 3.771, 20.647], [10.073, 3.228, 22.962], [4.822, 7.362, 23.252], [1.324, 2.114, 23.249], [10.073, 4.699, 24.35], [0.207, 0.486, 17.64], [6.374, 9.46, 20.918], [3.226, 2.859, 19.17], [4.821, 2.112, 23.253], [6.571, 0.704, 22.769], [2.475, 9.573, 16.144], [6.034, 1.0, 12.174], [2.878, 9.431, 13.572], [6.67, 0.398, 19.574], [6.841, 1.348, 18.412], [6.359, 5.367, 15.563], [2.91, 4.869, 14.968], [8.087, 4.148, 17.055], [9.701, 0.853, 19.916], [4.691, 9.904, 15.352], [7.474, 6.626, 17.363], [0.881, 5.824, 13.727], [4.588, 6.824, 17.688], [6.725, 8.129, 19.473], [1.4, 5.094, 14.964], [4.188, 4.272, 17.348], [4.409, 5.897, 15.983], [0.88, 9.021, 17.457], [9.758, 1.321, 18.482], [8.78, 6.868, 20.993], [0.98, 6.062, 16.138], [6.072, 8.917, 12.657], [3.443, 9.091, 14.863], [1.704, 4.191, 17.812], [7.659, 5.45, 16.371], [2.991, 3.417, 17.719], [0.594, 3.822, 15.324]]}, "run_times": ["melt and quench of 2 cells with the learned potential PET-MAD, 64 runs (171 atoms): 2,041 to 5,690 s each on 4 vCPUs (AMD EPYC, Intel Xeon).", "r²SCAN relaxation, 128 runs (171 atoms): 149 to 889 s each on 16 vCPUs (AMD EPYC, Intel Xeon).", "HSE06 single point, 4 runs (171 atoms): 454 to 640 s each on 16 vCPUs (AMD EPYC, Intel Xeon)."]}